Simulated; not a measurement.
{"formula": "C24H40O6", "space_group": "P-1", "property": "effective masses", "method": {"name": "r²SCAN+rVV10 without spin–orbit coupling or phonons, as the bare bands' conductivity masses, averaged over each edge's carriers at 300 K", "program": "The DFT code and BoltzTraP2 26.3.1"}, "notes": ["A carrier's mass is the harmonic mean over directions.", "The distance to the next band is the least at one k-point, among the states within 0.1 eV of the edge.", "A density-of-states mass gives the effective density of states at 300 K, and can lie under the conductivity mass where a band isn't parabolic.", "Values are capped at 50 mₑ. A heavier mass is only rough, and the interpolation's noise can make it far too light.", "Coordinates of k are in the reciprocal axes of the conventional cell.", "The remaining notes are on the crystal's structure and ground state.", "In a crystal of molecules, the gap in r²SCAN+rVV10 was typically 35 to 45% narrower than by G₀W₀ in our tests."], "structure": {"cell": {"a": 6.842, "b": 8.743, "c": 10.224, "alpha": 97.28, "beta": 98.84, "gamma": 104.47}, "sites": [["C", "2i", -0.0236, 0.2371, 0.1461], ["C", "2i", 0.0476, 0.4915, 0.7473], ["C", "2i", 0.064, 0.33, 0.4005], ["C", "2i", 0.0697, 0.3812, 0.2638], ["C", "2i", 0.1245, 0.2493, 0.0464], ["C", "2i", 0.2709, 0.4194, 0.0874], ["C", "2i", 0.2958, 0.9476, 0.3626], ["C", "2i", 0.2964, 0.4453, 0.2418], ["C", "2i", 0.3912, 0.6187, 0.3107], ["C", "2i", 0.4474, 0.8943, 0.287], ["C", "2i", 0.4652, 0.4424, 0.0344], ["C", "2i", 0.4804, 0.9766, 0.1681], ["H", "2i", 0.0184, 0.612, 0.3331], ["H", "2i", -0.0447, 0.1237, 0.1835], ["H", "2i", 0.0486, 0.4486, 0.8428], ["H", "2i", 0.0458, 0.2273, 0.9415], ["H", "2i", 0.0962, 0.7083, 0.5873], ["H", "2i", 0.1757, 0.7582, 0.9017], ["H", "2i", 0.1461, 0.429, 0.4822], ["H", "2i", 0.1315, 0.2306, 0.4107], ["H", "2i", 0.1492, 0.9299, 0.2945], ["H", "2i", 0.2072, 0.5423, 0.7389], ["H", "2i", 0.214, 0.1626, 0.0565], ["H", "2i", 0.1914, 0.5054, 0.0533], ["H", "2i", 0.269, 0.8807, 0.4442], ["H", "2i", 0.3565, 0.075, 0.4047], ["H", "2i", 0.3351, 0.9501, 0.0967], ["H", "2i", 0.4084, 0.064, 0.8831], ["H", "2i", 0.4072, 0.0913, 0.6449], ["H", "2i", 0.4518, 0.3754, 0.389], ["H", "2i", 0.4474, 0.6436, 0.9468], ["H", "2i", 0.465, 0.8938, 0.7988], ["O", "2i", 0.3664, 0.7232, 0.2307], ["O", "2i", 0.4226, 0.3515, 0.2913], ["O", "2i", 0.4782, 0.6564, 0.428]], "relaxed_in": "r²SCAN+rVV10", "starting_structure": "a measured one from the Crystallography Open Database"}, "values": {"electron_mass_mₑ": 6.6, "electron_masses_by_direction_mₑ": {"at 11° from the normal to the ac plane": 3.4, "at 15° from a": 9.2, "at 15° from the normal to the ab plane": 21}, "electron_density_of_states_mass_mₑ": 4.8, "effective_density_of_conduction_states_at_300_K_per_cm3": 2.6e+20, "conduction_bottom_at": "Γ", "distance_to_the_next_conduction_band_eV": 0.05, "hole_mass_mₑ": 8.4, "hole_masses_by_direction_mₑ": {"along a": 2.8, "at 17° from [01−1]": "over 50", "at 19° from the normal to the ac plane": "over 50"}, "hole_density_of_states_mass_mₑ": 9.2, "effective_density_of_valence_states_at_300_K_per_cm3": 7e+20, "valence_top_at": "zone-boundary point k = (−0.5, 0.5, 0.5)", "distance_to_the_next_valence_band_eV": 0.32}, "ground_state": {"method": "r²SCAN+rVV10", "program": "dft", "energy_above_hull_meV_per_atom": 116, "magnetic_order": "none"}, "notes_on_the_results": {"notes": ["Holes, whose edge lies at the zone-boundary point k = (−0.5, 0.5, 0.5): 2.83 mₑ along a, 360 at 17° from [01−1] and 800 at 19° from the normal to the ac plane, with a harmonic mean of 8.40. Their density-of-states mass, with all bands and valleys, is 9.19 mₑ. At the edge's own wavevector, the next band lies 0.32 eV lower. Among the states within 0.1 eV of the edge, that vertical distance is no smaller.", "The remaining notes are on the crystal's structure and ground state.", "Its volume ends 6% smaller than in the measured structure from which it began. The calculation leaves out thermal and zero-point expansion."], "on_the_method": {"known_error": "We have no test on crystals of molecules or on bands as narrow as its electrons' and holes', whose masses depend strongly on the functional, and whose real carriers often hop as small polarons."}}, "run_times": {"this_property": ["r²SCAN+rVV10 single point with band energies, 4 runs (70 atoms, 24 k-points): from 21 s (bands at 50 k-points) to 35 s (bands at 320 k-points) on 16 vCPUs (AMD EPYC), summing to 1.9 min.", "BoltzTraP2, band interpolation and Boltzmann transport (70 atoms, 6 bands, 312 irreducible k-points): 2 s on 4 vCPUs (AMD EPYC).", "Together these used 30 vCPU-minutes."]}}